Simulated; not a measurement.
{"material": "amorphous SiO₂/largely crystalline HfO₂ with an oxide layer of 75% Ga and 25% Sm", "family": "dipole layers between amorphous silica and largely crystalline hafnia", "design": {"dopant": "Ga", "codopant": "Sm", "share": 25}, "added_cations_1e14_per_cm2": {"Ga": 5.44, "Sm": 1.81}, "method": "Learned potentials made this structure. NEP89 quenched the two films, and PET-MAD relaxed them, and then, with every mass set to 25 u, melted the middle of the stack at 5000 K, held it at 3200 K for 4.5 ps, cooled it to 1400 K in 9 ps and then to 100 K, and relaxed it. r²SCAN in our DFT code at 500 eV (PAW, Γ point, dipole correction) then relaxed it for up to 12 steps, towards 0.12 eV/Å. Atoms tagged 0 stayed where the potentials put them, and those tagged 2 moved as one body. The undoped stacks' and crystalline oxides' values were calculated beforehand in our DFT code, with the same PAW files. A threshold shift is the vacuum step of a blank, which is the same stack with a layer of HfO₂, less this stack's. The learned potential is poor for open 4f shells, so it melted Y in place of Sm, and only the DFT relaxation tells the two apart. There Sm is trivalent, with its 4f electrons held in the core, so their levels are left out of the gap.", "check_against_measurements": "This method missed its check: for six elements, differences between mean shifts were 0.32 V off, where 0.25 was allowed and predicting no change gives 0.44. That supports a large change's direction, and not its size. The other quantities are unchecked. No measured shift was compared for Ga. No measured shift was compared for Sm.", "limits": "There is no silicon channel, gate metal or fixed charge, and the layer was put at the interface by hand. The potentials have no explicit long-range electrostatics. PET-MAD's energies favour large dipoles more than r²SCAN's do, so it probably exaggerates differences between layers. The slab's free faces can set its gap. The melt's height is fixed by an assumed volume for each oxide, which the added thickness mostly repeats.", "note": "This is one small glass. Its step scatters from glass to glass by 0.6 to 1.2 V, depending on the layer, so only the mean of many is a prediction. A state's shares are as our DFT code divides it among the atoms, and another division would give other shares.", "caution": "Some of these results are doubtful; see the notes after them.", "zero_of_the_shifts": "The blank only adds HfO₂ to HfO₂, which should shift nothing, yet its vacuum step lies 0.26 ± 0.05 V from that of the stack with no layer, for an unknown cause. So the zero of these shifts is unsure by about that much, and those from the blank were mostly more negative than the measured ones. This layer's mean shift is negative from the blank and positive from the stack with no layer, so the calculation doesn't show which way it moves a threshold.", "threshold_shift_of_all_cells_V": {"mean": -0.118, "standard_error": 0.086, "cells": 127, "mean_from_the_stack_with_no_layer": 0.145}, "r2SCAN": {"vacuum_step_hafnia_less_silica_eV": -0.806, "slab_gap_eV": 4.146, "highest_filled_state_shares": {"Si": 0.0, "O": 0.95, "Hf": 0.04, "Ga": 0.0, "Sm": 0.0}, "lowest_empty_state_shares": {"Si": 0.09, "O": 0.59, "Hf": 0.11, "Ga": 0.18, "Sm": 0.02}, "threshold_shift_V": -0.598, "largest_force_left_eV_per_angstrom": 0.088, "dopants": {"Ga": {"effective_coordination_number": 4.01, "oxygen_bond_angstrom": 1.868, "share_of_its_oxygens_on_Si": 0.46, "share_of_its_oxygens_on_Hf": 0.62}, "Sm": {"effective_coordination_number": 5.54, "oxygen_bond_angstrom": 2.361, "share_of_its_oxygens_on_Si": 0.38, "share_of_its_oxygens_on_Hf": 0.77}}, "Si_O_Si_bridges": 38, "oxygens_on_one_Si": 20, "O_O_bonds": 0}, "structure_from_the_learned_potentials": {"cell_angstrom": [10.5, 10.5, 29.0], "elements": "Si O Si O O Si Si O Si O O O O Si O Si O O O O Si O Si O O Si Si Si O O O O Si O O Si O O O Si O O O Si O Si O O O O O O O Si Si O O O O O O O Si Si Si O Si O O Si O O O Hf O O O Hf Hf O Hf O O O O O O O O O O Hf O O O Hf O O O Hf O O O O O Hf O O O Hf O Hf O Hf Hf O Hf O O O O O Hf Hf O Hf Hf O O O Hf O Hf Hf O O Hf O O O Hf O Hf Hf Ga O Ga Ga O O O O Ga O O O Sm O O Sm O Ga O Ga", "tags": "00001100011011111111101000011110101011010100110101001100111000000000110012211121221212212221111111212211222122122122121112221111221221122122211111111111111111111111", "positions_angstrom": [[4.75, 7.036, 8.803], [2.42, 5.132, 6.057], [0.911, 1.338, 6.322], [9.968, 1.146, 5.553], [9.577, 0.218, 9.879], [7.881, 6.436, 9.057], [4.015, 5.354, 6.434], [6.361, 6.863, 9.013], [9.177, 10.267, 5.986], [10.384, 8.263, 10.147], [4.077, 9.379, 11.458], [8.077, 5.046, 8.155], [1.23, 5.324, 12.786], [9.516, 6.276, 16.363], [2.502, 4.272, 10.766], [9.033, 9.1, 9.803], [2.952, 1.22, 11.468], [8.496, 7.96, 8.698], [4.564, 0.738, 9.591], [2.234, 8.684, 9.562], [1.395, 4.624, 9.603], [4.184, 5.686, 8.043], [3.098, 8.238, 10.846], [8.884, 2.545, 8.267], [4.571, 6.675, 5.646], [6.017, 2.934, 6.409], [1.333, 4.062, 6.65], [4.358, 0.479, 11.176], [7.89, 9.195, 11.048], [5.216, 5.416, 15.115], [2.219, 7.899, 12.193], [9.097, 10.41, 7.626], [8.51, 2.698, 13.784], [2.568, 8.235, 5.666], [5.972, 8.674, 17.041], [8.727, 3.839, 7.294], [9.791, 8.887, 12.947], [7.127, 1.221, 9.817], [7.56, 3.459, 6.205], [4.854, 6.162, 13.71], [10.188, 4.301, 6.657], [3.835, 5.177, 12.896], [1.618, 2.688, 5.816], [0.97, 7.788, 9.018], [1.322, 6.231, 9.229], [9.894, 10.437, 13.498], [4.386, 8.223, 7.742], [8.53, 0.953, 13.055], [6.209, 0.022, 7.661], [0.678, 0.756, 12.901], [0.701, 8.116, 7.484], [10.209, 9.089, 5.465], [10.442, 4.254, 10.214], [2.224, 1.296, 12.917], [6.171, 10.5, 6.031], [0.667, 1.459, 7.921], [8.231, 6.134, 10.608], [2.313, 2.928, 13.209], [4.098, 7.105, 10.277], [5.818, 1.536, 5.57], [7.659, 10.104, 5.456], [1.819, 3.884, 8.172], [4.148, 8.184, 6.12], [5.887, 1.155, 8.771], [1.2, 8.951, 6.18], [4.926, 4.071, 6.017], [9.696, 1.158, 8.512], [5.078, 9.391, 5.53], [8.54, 3.473, 12.374], [2.495, 4.387, 12.402], [1.77, 10.483, 6.191], [5.759, 2.565, 7.98], [1.315, 4.233, 19.858], [4.347, 2.515, 23.12], [0.347, 9.518, 21.532], [9.938, 10.31, 15.112], [1.76, 0.755, 19.866], [0.513, 7.039, 13.474], [7.013, 7.764, 22.017], [1.706, 7.795, 19.945], [4.35, 6.013, 23.119], [3.204, 0.765, 23.542], [6.613, 0.974, 19.581], [5.646, 7.763, 23.49], [7.415, 8.628, 14.272], [0.349, 6.017, 21.531], [5.597, 9.517, 21.533], [6.792, 4.451, 19.94], [0.394, 4.264, 23.486], [8.123, 2.514, 21.728], [8.125, 6.015, 21.726], [8.243, 1.321, 18.149], [4.268, 4.32, 19.655], [10.193, 5.439, 17.612], [6.75, 7.724, 19.911], [2.564, 9.366, 18.984], [3.052, 0.217, 13.834], [9.375, 0.826, 19.856], [8.453, 4.265, 23.539], [5.732, 2.868, 19.275], [5.594, 2.516, 21.533], [3.205, 7.766, 23.541], [0.487, 9.553, 18.24], [7.259, 3.06, 17.82], [0.344, 2.514, 21.529], [9.599, 2.514, 23.116], [3.203, 4.265, 23.544], [5.638, 5.618, 17.603], [5.645, 4.264, 23.489], [9.602, 9.514, 23.12], [7.202, 3.083, 14.673], [9.598, 6.014, 23.117], [0.397, 0.766, 23.489], [6.587, 4.264, 16.2], [1.762, 4.265, 22.016], [2.875, 9.516, 21.729], [9.625, 9.26, 19.663], [5.598, 6.014, 21.532], [2.617, 8.662, 17.123], [4.348, 7.927, 19.056], [10.042, 2.374, 17.983], [8.456, 0.767, 23.544], [4.349, 9.515, 23.118], [7.012, 0.765, 22.018], [9.227, 6.317, 12.845], [5.537, 6.11, 19.504], [7.787, 7.689, 12.597], [7.747, 0.582, 16.398], [2.872, 2.516, 21.731], [2.876, 6.014, 21.73], [5.905, 9.381, 18.977], [5.645, 0.766, 23.491], [1.762, 0.764, 22.014], [0.643, 6.16, 19.31], [2.058, 0.706, 16.434], [8.124, 9.515, 21.736], [1.764, 7.765, 22.015], [9.568, 7.317, 19.559], [8.455, 7.762, 23.543], [0.396, 7.766, 23.488], [7.011, 4.265, 22.015], [8.119, 5.492, 16.062], [7.737, 9.152, 16.16], [0.984, 9.612, 16.255], [2.786, 4.319, 18.631], [8.008, 9.598, 18.456], [3.026, 8.897, 13.647], [9.281, 4.865, 11.496], [2.425, 5.973, 17.953], [4.149, 0.109, 18.578], [5.65, 0.788, 12.094], [6.112, 6.631, 12.809], [3.377, 1.528, 17.384], [9.345, 7.887, 16.502], [4.108, 7.542, 14.344], [2.222, 3.037, 17.492], [0.39, 3.552, 16.36], [9.815, 2.766, 14.707], [1.5, 8.42, 14.66], [4.14, 7.103, 16.733], [4.841, 2.602, 17.457], [0.358, 1.988, 19.625], [0.134, 5.986, 15.201], [7.36, 0.587, 11.498]]}, "structure_after_r2SCAN": {"cell_angstrom": [10.5, 10.5, 29.0], "elements": "Si O Si O O Si Si O Si O O O O Si O Si O O O O Si O Si O O Si Si Si O O O O Si O O Si O O O Si O O O Si O Si O O O O O O O Si Si O O O O O O O Si Si Si O Si O O Si O O O Hf O O O Hf Hf O Hf O O O O O O O O O O Hf O O O Hf O O O Hf O O O O O Hf O O O Hf O Hf O Hf Hf O Hf O O O O O Hf Hf O Hf Hf O O O Hf O Hf Hf O O Hf O O O Hf O Hf Hf Ga O Ga Ga O O O O Ga O O O Sm O O Sm O Ga O Ga", "tags": "00001100011011111111101000011110101011010100110101001100111000000000110012211121221212212221111111212211222122122122121112221111221221122122211111111111111111111111", "positions_angstrom": [[4.75, 7.036, 8.803], [2.42, 5.132, 6.057], [0.911, 1.338, 6.322], [9.968, 1.146, 5.553], [9.586, 0.222, 9.865], [7.889, 6.464, 9.0], [4.015, 5.354, 6.434], [6.361, 6.863, 9.013], [9.177, 10.267, 5.986], [10.353, 8.255, 10.088], [3.956, 9.435, 11.492], [8.077, 5.046, 8.155], [1.362, 5.39, 12.734], [9.654, 6.341, 16.201], [2.547, 4.237, 10.7], [9.023, 9.109, 9.698], [3.111, 1.37, 11.497], [8.484, 7.98, 8.584], [4.58, 0.677, 9.582], [2.217, 8.756, 9.478], [1.424, 4.638, 9.584], [4.184, 5.686, 8.043], [3.057, 8.281, 10.75], [8.884, 2.545, 8.267], [4.571, 6.675, 5.646], [6.017, 2.934, 6.409], [1.333, 4.062, 6.65], [4.419, 0.501, 11.174], [7.877, 9.202, 10.922], [5.381, 5.536, 14.852], [2.161, 7.877, 12.029], [9.097, 10.41, 7.626], [8.586, 2.73, 13.602], [2.568, 8.235, 5.666], [6.31, 9.07, 16.785], [8.727, 3.839, 7.294], [9.917, 8.959, 12.748], [7.124, 1.253, 9.799], [7.56, 3.459, 6.205], [5.002, 6.203, 13.434], [10.188, 4.301, 6.657], [3.978, 5.173, 12.694], [1.618, 2.688, 5.816], [0.97, 7.788, 9.018], [1.404, 6.258, 9.247], [9.996, 10.507, 13.272], [4.386, 8.223, 7.742], [8.601, 0.967, 12.911], [6.209, 0.022, 7.661], [0.703, 0.889, 12.594], [0.701, 8.116, 7.484], [10.209, 9.089, 5.465], [10.474, 4.295, 10.174], [2.226, 1.409, 12.842], [6.171, 10.5, 6.031], [0.667, 1.459, 7.921], [8.319, 6.215, 10.53], [2.343, 3.02, 13.21], [4.106, 7.171, 10.263], [5.818, 1.536, 5.57], [7.659, 10.104, 5.456], [1.819, 3.884, 8.172], [4.148, 8.184, 6.12], [5.887, 1.155, 8.771], [1.2, 8.951, 6.18], [4.926, 4.071, 6.017], [9.696, 1.158, 8.512], [5.078, 9.391, 5.53], [8.56, 3.464, 12.166], [2.582, 4.437, 12.319], [1.77, 10.483, 6.191], [5.759, 2.565, 7.98], [1.694, 4.662, 19.542], [4.728, 2.931, 22.758], [0.728, 9.934, 21.17], [10.182, 10.391, 14.876], [2.109, 1.126, 19.5], [0.611, 7.116, 13.382], [7.394, 8.181, 21.656], [1.954, 8.321, 19.56], [4.731, 6.43, 22.757], [3.585, 1.182, 23.18], [6.998, 1.332, 19.28], [6.027, 8.179, 23.128], [7.545, 8.761, 14.082], [0.73, 6.433, 21.17], [5.978, 9.933, 21.172], [7.163, 4.846, 19.586], [0.775, 4.681, 23.125], [8.504, 2.931, 21.367], [8.506, 6.431, 21.365], [8.636, 1.648, 17.808], [4.652, 4.727, 19.308], [10.42, 5.654, 17.472], [7.113, 8.122, 19.547], [3.008, 9.799, 18.6], [2.847, 0.217, 13.813], [9.771, 1.191, 19.534], [8.834, 4.681, 23.178], [6.111, 3.241, 18.96], [5.976, 2.932, 21.171], [3.586, 8.182, 23.179], [0.919, 9.966, 17.696], [7.637, 3.365, 17.588], [0.725, 2.93, 21.167], [9.98, 2.93, 22.755], [3.584, 4.682, 23.183], [6.01, 5.986, 17.268], [6.026, 4.68, 23.128], [9.982, 9.93, 22.758], [7.267, 3.117, 14.446], [9.979, 6.43, 22.755], [0.778, 1.182, 23.127], [6.722, 4.362, 15.941], [2.143, 4.681, 21.654], [3.256, 9.932, 21.368], [10.192, 9.67, 19.258], [5.978, 6.43, 21.17], [3.172, 9.315, 16.667], [4.671, 8.428, 18.774], [10.438, 2.671, 17.606], [8.836, 1.183, 23.182], [4.73, 9.931, 22.757], [7.393, 1.181, 21.657], [9.329, 6.345, 12.771], [5.953, 6.495, 19.148], [7.906, 7.736, 12.478], [8.076, 0.902, 16.086], [3.253, 2.932, 21.369], [3.257, 6.43, 21.368], [6.322, 9.803, 18.695], [6.026, 1.183, 23.129], [2.143, 1.18, 21.653], [0.933, 6.568, 18.981], [2.343, 1.429, 16.002], [8.505, 9.932, 21.374], [2.145, 8.181, 21.654], [9.892, 7.757, 19.239], [8.836, 8.178, 23.182], [0.777, 8.182, 23.126], [7.392, 4.681, 21.654], [8.371, 5.455, 15.792], [8.086, 9.438, 15.911], [1.544, 10.149, 15.781], [3.141, 4.831, 18.34], [8.444, 9.962, 18.135], [3.104, 8.91, 13.386], [9.301, 4.92, 11.43], [2.723, 6.483, 17.661], [4.522, 0.675, 18.225], [5.718, 0.689, 12.087], [6.262, 6.637, 12.536], [3.759, 2.025, 17.038], [9.384, 7.921, 16.256], [4.283, 7.624, 13.963], [2.67, 3.527, 17.222], [0.828, 3.749, 15.866], [9.94, 2.802, 14.427], [1.691, 8.449, 14.54], [4.503, 7.483, 16.368], [5.273, 3.088, 17.028], [0.72, 2.385, 19.27], [0.329, 6.044, 15.068], [7.418, 0.574, 11.439]]}, "notes_on_the_results": {"known_limit": "Where our DFT code holds a lanthanide's 4f shell in the core, it uses pslibrary's PAW files with an added f projector. That projector was set by agreement with VASP, so a repeat in VASP isn't wholly independent. "}, "run_times": ["melt and quench of 2 cells with the learned potential PET-MAD, 64 runs (164 atoms): 2,119 to 5,181 s each on 4 vCPUs (AMD EPYC, Intel Xeon).", "r²SCAN relaxation in our DFT code, 128 runs (164 atoms): 123 to 855 s each on 16 vCPUs (AMD EPYC, Intel Xeon).", "HSE06 single point in our DFT code, 4 runs (164 atoms): 440 to 937 s each on 16 vCPUs (AMD EPYC, Intel Xeon)."]}